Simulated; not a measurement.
{"formula": "HgIn2NpCl6", "space_group": "R3", "property": "relaxed structure and formation energy", "method": {"name": "r²SCAN+rVV10", "program": "dft", "known_error": "On compounds of Pa to Cm in our tests, with or without rVV10, it missed over 50 measured formation enthalpies by 0.07 to 0.08 eV per atom and 147 volumes by 2.2% on average."}, "notes": ["A learned potential took the relaxation's first steps, and DFT finished it. No distortion of lower symmetry was looked for, except any that an order of spins or orbitals brings, so the crystal may be unstable against one.", "The values with spin–orbit coupling rest on a further run, with no atom moved and the spins started along c. All the others leave it out. With Pa to Cm we haven't tested the coupling's effect on the formation energy against measurement, and it can differ much between functionals and between programs.", "The hull is built from a list of measured and predicted phases of these elements, in the same method. Most of those were relaxed by a learned potential and then loosely by DFT, which in a few left the potential's cell as it was.", "In our tests the cohesive energies of Th to Cm missed by up to 1 eV per atom.", "A label such as In1 counts that element's sites, in the structure's order.", "Our list of phases has no other structure of this formula, so none was compared.", "A partly filled 5f shell has several states in r²SCAN, and a calculation can end in one that is up to 0.1 eV per atom above the lowest, with another gap and another ranking of the magnetic orders.", "The moments on neptunium are the spins alone, without the orbital moment, which opposes the spin and is usually as large or larger. The real moments on neptunium, and their order, may be quite different, or they may vanish.", "Neptunium has no stable isotope, so this crystal is radioactive.", "r²SCAN+rVV10 can choose the wrong magnetic order, or give one to a crystal that really has none."], "caution": "Some of these results are doubtful; see the notes after them.", "values": {"formation_energy_eV_per_atom": -1.442, "energy_above_hull_meV_per_atom": 172, "cohesive_energy_eV_per_atom": 3.32, "band_gap_eV": 1.19, "gap_is_direct": false, "least_direct_gap_eV": 1.26, "density_g_per_cm3": 4.22, "volume_Å3_per_atom": 34.6, "magnetic_order": "ferromagnetic", "kind_of_order_is_decided_in_this_method": false, "net_moment_μB_per_formula_unit": 3.0, "formation_energy_with_spin_orbit_eV_per_atom": -1.427, "band_gap_with_spin_orbit_eV": 1.13, "dimensions_of_bonding": 3, "is_polar": true, "nearest_neighbours_Å": {"Np–Cl": 2.61, "In–Cl": 3.0, "Hg–In": 3.38}, "neighbours": {"Hg": "1 In at 3.38 Å", "In1": "6 Cl (3 at 3.08 and 3 at 3.24 Å) and 1 Hg at 3.38 Å", "In2": "6 Cl (3 at 3.00 and 3 at 3.29 Å)", "Np": "6 Cl at 2.61 Å [NpCl₆ octahedron]", "Cl1": "1 Np at 2.61 Å and 2 In at 3.00 and 3.24 Å", "Cl2": "1 Np at 2.61 Å and 2 In at 3.08 and 3.29 Å"}, "shortest_distances_of_other_pairs_Å": {"In–Np": 4.0}, "lowest_mixture_of_other_formulas": [{"formula": "In7Cl9", "space_group": "Pa-3", "share_of_atoms": 0.4, "formation_energy_eV_per_atom": -1.137, "structure_is_from": "the Materials Project"}, {"formula": "NpCl3", "space_group": "P6_3/m", "share_of_atoms": 0.4, "formation_energy_eV_per_atom": -2.533, "structure_is_from": "the Materials Project"}, {"formula": "InCl3", "space_group": "C2/m", "share_of_atoms": 0.1, "formation_energy_eV_per_atom": -1.461, "structure_is_by_analogy": true}, {"formula": "Hg", "share_of_atoms": 0.1}], "energy_above_that_mixture_meV_per_atom": 172}, "structure": {"cell": {"a": 7.269, "c": 22.682}, "sites": [["Hg", "3a", 0, 0, 0], ["In", "3a", 0, 0, 0.149], ["In", "3a", 0, 0, 0.6886], ["Np", "3a", 0, 0, 0.5123], ["Cl", "9b", 0.0946, 0.3286, 0.4458], ["Cl", "9b", 0.1008, 0.764, 0.2451]], "relaxed_in": "r²SCAN+rVV10", "before_relaxation": {"source": "a calculated one from the Alexandria database", "space_group": "R3", "cell": {"a": 7.844, "c": 21.898}, "sites": [["Hg", "3a", 0, 0, 0], ["In", "3a", 0, 0, 0.1629], ["In", "3a", 0, 0, 0.6932], ["Np", "3a", 0, 0, 0.5054], ["Cl", "9b", 0.0345, 0.2937, 0.4392], ["Cl", "9b", 0.0991, 0.7244, 0.2439]]}}, "notes_on_the_results": {"notes": ["The crystal's relaxation moved far from the starting structure.", "Through its 6 Cl, In1 shares edges with 3 Np, and corners with 6 In (In–Cl–In 109 to 162°). Through its 6 Cl, In2 shares a face with 1 Np, and corners with 6 In (In–Cl–In 109 to 162°) and 3 Np. Through its 6 Cl, Np shares a face with 1 In, edges with 3 In, and corners with 3 In. That count leaves out Hg.", "The formation energy is relative to solid Hg, fcc In, α-Np and Cl₂ molecules.", "The magnetic order is undecided, since the lowest states are too close to rank with confidence. The spins lie 7.3 Å or more apart and hardly couple, so they would be paramagnetic at all but the lowest temperatures.", "The gap depends on the order: in r²SCAN+rVV10 and on the same k-points, another state, with opposed spins and no net moment, has a gap that is 0.07 eV wider.", "The band gap is indirect, from Γ to the zone-boundary point k = (0, 0.5, 1). Both edges of the gap belong to the majority spin. The least direct gap within one spin lies at a point near k = (0.1, 0.15, 0.01). r²SCAN puts the filled 5f levels of neptunium too high and the empty ones too low, so the real gap may be much wider than r²SCAN's, as it was by 1.5 to 2 eV in our tests of three dioxides. Here k is in the reciprocal axes of the conventional cell."]}, "run_times": {"relaxation_and_ground_state": ["The learned potential PET-OMat, first guess at the structure, which DFT may not use (10 atoms): 11 s on 4 vCPUs (Intel Xeon).", "r²SCAN+rVV10 single point, 4 runs (10 atoms): from 23 s (25 k-points, light settings) to 3.5 min (3×3×3 k-mesh, spin-polarised) on 4 vCPUs (Intel Xeon), summing to 5.8 min.", "r²SCAN+rVV10 single point, 7 runs (spin-polarised, light settings): from 18 s (10 atoms, 4×4×4 k-mesh) to 46 s (20 atoms, 32 k-points) on 16 vCPUs (Intel Xeon), summing to 4.0 min.", "r²SCAN+rVV10 relaxation, 5 runs (spin-polarised): from 77 s (10 atoms, 25 k-points, 2 steps) to 8.4 min (10 atoms, 3×3×3 k-mesh, 19 steps) on 16 vCPUs (Intel Xeon), summing to 20 min.", "r²SCAN+rVV10 single point with band energies, 3 runs (10 atoms, spin-polarised): from 21 s (25 k-points, bands at 15 k-points) to 1.8 min (128 k-points, bands at 52 k-points) on 16 vCPUs, summing to 3.9 min.", "r²SCAN+rVV10+SOC single point with band energies (10 atoms, 25 k-points, bands at 15 k-points): 3.2 min on 16 vCPUs (Intel Xeon).", "Together these used 8.6 vCPU-hours."]}}